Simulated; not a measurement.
{"defect": "a vacancy of Ga", "place": "4.3 Å into the GaN from interface 2, GaN(1-100) under SiO₂", "stack": "SiO₂ on GaN(1-100)", "series": ["the Ga vacancy in a stack of SiO₂ on GaN(1-100), by its depth at interface 2, GaN(1-100) under SiO₂"], "model": "The clean cell has 269 atoms and is 12.7 × 10.4 Å in the plane. It repeats 13 Å of GaN and 12 Å of amorphous SiO₂, with no vacuum. In the plane the GaN has r²SCAN's lattice constant (a = 3.184 Å). The film is one small, fully bonded network of about 2.2 g/cm³, which stands in for the glass. Each face has seven Ga–O and seven N–Si bonds to the film. The cell is one of 48 networks that were annealed by switching bonds under a model of springs, with four H atoms on chosen sorts of site. The learned potential PET-MAD relaxed the lowest, and r²SCAN chose among eight for a low energy, a clean gap, a small field in the channel and a usual density. The cell was aged until 47 anneals and pushes with PET-MAD proposed nothing that r²SCAN put 0.01 eV lower. r²SCAN then relaxed its atoms and its period. A real interface has many local structures, and this is only one.", "method": "Plane-wave PAW DFT in our DFT code, with waves that fade out about a cutoff of 510 eV and end at 561, the one k-point (¼, ¼, ¼) and 0.01 eV of Gaussian smearing. The meta-GGA r²SCAN and the screened hybrid HSE06 each relaxed all the atoms, at a fixed lattice. The learned potential PET-MAD, which knows no charge, relaxed 86 starts near this site and proposed 26 forms. Rough neutral single points, and then the relaxed states' orbitals, suggested which charges could be stable with the Fermi level between about -0.2 and 3.5 eV on HSE06's scale below. No charge past ±4 was tried, nor past ±2 in a cell that differs from the clean one only by an O atom or an added H. r²SCAN relaxed the likeliest forms, and some that were built by rule, with the charge +4, +3, +2, +1, 0, −1, −2 or −3. In each charge that it held, it also relaxed any new form among the lowest two that another learned potential found from those forms and 32 or more distortions. That search had two rounds, whose starts and forms are counted together, repeats included. The second had more and other distortions, and handed up to twice as many forms to r²SCAN. In the end, in the model of the images, one Gaussian and its dipole were replaced, unless that gave a lower energy, by three Gaussian charges of either sign, at the defect's centre and 4 Å above and below it, which add up to its own and are fitted to the far atoms' potential. The forms were then ranked again. HSE06 relaxed the lowest of them and further starts, with the charge +4, +3, +2, +1, 0, −1, −2 or −3. Each charge's lowest state was then solved again, in every functional, with a free spin and a search for lower electronic states. A charge counts only if it stays at the defect. Its periodic images are removed by this study's own solution of Komsa and Pasquarello's model, with a Gaussian charge and a fitted dipole between layers of calculated permittivity, lined up at the far atoms. As a check, HSE06 relaxed each state again in a cell of twice the area, without that search. A layer's band edges are calculated apart, in the same functional on a k-mesh, and lined up by the potential at its inner atoms. They are the bulk material's, and lack a thin layer's confinement, though a monolayer's are those of the lone sheet. A crystal's have r²SCAN's shift from spin–orbit coupling, which nothing else has, and a glass's lie in the tails of its bands. No energy has vibrations or temperature.", "known_errors": "Against 10 measured levels of dangling bonds at Si and SiC under SiO₂, HSE06 was 0.58 eV off on average (28% of the gap). That failed our check, as it did no better between like cases than predicting no change. On Si its +1/0 levels were on average 0.31 eV too low (28%), and its 0/−1 levels 0.13 eV too high (12%). On SiC those of a C adatom over a second-layer C, which may not be the measured centre, were 2.01 eV too high (62%). On the hollow site, which was tried afterwards, its +1/0 level was 0.43 eV too low (13%), and its 0/−1 level 0.92 eV too high (28%). Against 46 measured levels of main-group defects in bulk crystals, placed in the middle of such stacks' channels, HSE06 gave a value for 43, and was 0.13 eV off on average (7% of the gap). That missed our marks, but beat predicting no change between like cases. Against 24 measured levels of transition metals placed likewise, HSE06 was 0.18 eV off on average (13% of the gap). That passed our check. Against 9 measured levels in insulators, which are less surely assigned, HSE06 gave a value for 7, and was 0.54 eV off on average (8% of the insulator's calculated gap), mostly too low. That missed our marks, but beat predicting no change between like cases. Against 36 measured valence offsets at insulators, HSE06 was 0.73 eV off on average (36% of their size), mostly too low. That missed our marks, but beat predicting no change between like cases. HSE06's isotropic hyperfine couplings were a median of 22% from 9 measured ones. That missed our marks, but beat predicting no change between like cases. A 4×4 k-mesh moved r²SCAN's formation energies of seven defects by up to 0.03 eV (about 1%) in a stack on Si that is 12 Å wide, and a Si vacancy's by 0.18 eV (about 5%) in one of 11 Å. The search for forms had one round unless the method says two, and it can miss a lower one, above all in a glass. After one round, a harder search put some charge over 0.1 eV lower in r²SCAN in 18 of 70 random defects, by 0.55 eV on average (19% of those formation energies) and up to 1.3. After two, a third round did so in 8 of 50 others, by 0.47 eV on average (23% of those formation energies) and up to 1.0. A state with fewer than two unpaired electrons had our DFT code's light search for lower electronic states, and its standard one lowered none of 180 such states. In 139 defects, VASP's r²SCAN levels on the same structures differed by 0.02 eV on average (0.8% of the first layer's HSE06 gap).", "notes": ["In HSE06's charge +4, +3, +2 and +1 a neighbouring N has moved into the vacant site and left its own, which makes another defect. So a level between such a charge and another joins two different defects.", "In charge +1 the atoms ended in different forms in HSE06 and r²SCAN, so part of their difference is one of structure.", "A cell of twice the area moves HSE06's energy of charge +3 by +0.15 eV, so the values aren't converged to better than that.", "At a level outside the gap of GaN, one of the two charges would in time give its carrier to those bands. It stays at the defect here, since this thin cell's gap is wider or its own atoms hold it."], "conventions": "Edges, levels and orbitals count from each functional's own valence edge of GaN, where that layer comes nearest to the defect. A formation energy has the Fermi level there, and exchanges atoms with α-Ga. A solid element has its r²SCAN structure, a dense k-mesh, and no spin unless it's Cr, Mn, Fe, Co or Ni. A hybrid's energy for a metal is a doubtful zero, as the program often warned there of an unstable state, and its search lowered Co and Ni by 0.1 to 0.3 eV an atom. Atoms keep their numbers in the clean stack. The near atoms' places count from the defect's centre, with z across the layers. Each is at its periodic image nearest that, so a bond may cross the cell's edge. An IAO charge is an atom's charge in our DFT code's intrinsic atomic orbitals. A distortion includes any shift of whole layers against each other, which so small a cell can exaggerate.", "the_site_in_the_clean_stack_in_HSE06": {"atoms": [{"atom": "Ga63", "bonds_angstrom": ["N 1.950", "N 1.955", "N 1.956", "N 1.958"], "bond_angles_degrees": [107.6, 107.7, 109.2, 109.8, 110.1, 112.4], "iao_charge": 0.85}], "distances_between_its_neighbours_angstrom": [3.15, 3.16, 3.18, 3.2, 3.2, 3.25]}, "band_edges_eV": {"HSE06": {"GaN": {"valence": 0.0, "conduction": 3.21}, "amorphous SiO₂": {"valence": -1.27, "conduction": 6.2}}, "HISS": {"GaN": {"valence": 0.0, "conduction": 4.06}, "amorphous SiO₂": {"valence": -1.5, "conduction": 7.05}}, "TASK": {"GaN": {"valence": 0.0, "conduction": 3.11}, "amorphous SiO₂": {"valence": -1.08, "conduction": 7.41}}, "r²SCAN": {"GaN": {"valence": 0.0, "conduction": 2.36}, "amorphous SiO₂": {"valence": -0.99, "conduction": 5.37}}, "G₀W₀ from HSE06, in the bulk crystal, on HSE06's scale, with no like correction to the defect's levels": {"known_error": "G₀W₀'s edges aren't shown to be better than the hybrids'. It has no vertex terms or vibrations, its gap of Si is 1.41 eV, or 26% over the 1.12 measured at room temperature, and a start from r²SCAN made seven crystals' gaps 6 to 15% narrower.", "GaN": {"valence": -0.8, "conduction": 3.11}}}, "lowest held charges as the Fermi level rises through the gap of GaN": {"HSE06": ["+3", "0", "−1", "−2", "−3"], "HISS": ["+4", "+3", "0", "−1", "−2", "−3"], "TASK": ["+3", "0", "−1", "−2", "−3"], "r²SCAN": ["+3", "0", "−1", "−2", "−3"]}, "charge_transition_levels": [{"charges": "+4/+3", "eV": {"HSE06": -0.23, "HISS": 0.26, "TASK": -0.76, "r²SCAN": -0.79}, "against GaN": {"under the valence edge": ["HSE06", "TASK", "r²SCAN"], "in the gap": ["HISS"]}, "in_HSE06": {"both_charges_can_be_the_lowest": true, "mass_weighted_distortion_angstrom_root_u": 2.4, "from the edges of GaN, eV": {"over_valence": -0.23, "under_conduction": 3.44}, "from the edges of amorphous SiO₂, eV": {"over_valence": 1.04, "under_conduction": 6.43}, "at the fixed atoms of charge +4": {"vertical_level_eV": 0.53, "relaxation_energy_eV": 0.76}, "at the fixed atoms of charge +3": {"vertical_level_eV": -0.9, "relaxation_energy_eV": 0.67}, "eV in a cell of twice the area": -0.18}}, {"charges": "+3/+2", "eV": {"HSE06": 0.97, "HISS": 1.41, "TASK": 0.58, "r²SCAN": 0.31}, "against GaN": {"in the gap": ["HSE06", "HISS", "TASK", "r²SCAN"]}, "in_HSE06": {"both_charges_can_be_the_lowest": false, "mass_weighted_distortion_angstrom_root_u": 4.6, "from the edges of GaN, eV": {"over_valence": 0.97, "under_conduction": 2.24}, "from the edges of amorphous SiO₂, eV": {"over_valence": 2.24, "under_conduction": 5.23}, "at the fixed atoms of charge +3": {"vertical_level_eV": 1.96, "relaxation_energy_eV": 1.0}, "at the fixed atoms of charge +2": {"vertical_level_eV": -0.05, "relaxation_energy_eV": 1.01}, "eV in a cell of twice the area": 0.95}}, {"charges": "+3/0", "eV": {"HSE06": 0.87, "HISS": 1.06, "TASK": 0.34, "r²SCAN": 0.16}, "against GaN": {"in the gap": ["HSE06", "HISS", "TASK", "r²SCAN"]}, "in_HSE06": {"both_charges_can_be_the_lowest": true, "mass_weighted_distortion_angstrom_root_u": 14.7, "note": "The two charges differ in their bonds, so the distortion and any relaxation energy include that rebonding, which may have a barrier.", "from the edges of GaN, eV": {"over_valence": 0.87, "under_conduction": 2.34}, "from the edges of amorphous SiO₂, eV": {"over_valence": 2.14, "under_conduction": 5.33}, "eV in a cell of twice the area": 0.82}}, {"charges": "+2/+1", "eV": {"HSE06": 0.8, "HISS": 1.24, "TASK": 0.33, "r²SCAN": 0.16}, "against GaN": {"in the gap": ["HSE06", "HISS", "TASK", "r²SCAN"]}, "in_HSE06": {"both_charges_can_be_the_lowest": false, "mass_weighted_distortion_angstrom_root_u": 4.4, "from the edges of GaN, eV": {"over_valence": 0.8, "under_conduction": 2.41}, "from the edges of amorphous SiO₂, eV": {"over_valence": 2.07, "under_conduction": 5.4}, "at the fixed atoms of charge +2": {"vertical_level_eV": 1.83, "relaxation_energy_eV": 1.03}, "at the fixed atoms of charge +1": {"vertical_level_eV": -0.07, "relaxation_energy_eV": 0.87}, "eV in a cell of twice the area": 0.74}}, {"charges": "+1/0", "eV": {"HSE06": 0.84, "HISS": 0.52, "TASK": 0.13, "r²SCAN": 0.0}, "against GaN": {"in the gap": ["HSE06", "HISS", "TASK", "r²SCAN"]}, "in_HSE06": {"both_charges_can_be_the_lowest": false, "mass_weighted_distortion_angstrom_root_u": 13.2, "note": "The two charges differ in their bonds, so the distortion and any relaxation energy include that rebonding, which may have a barrier.", "from the edges of GaN, eV": {"over_valence": 0.84, "under_conduction": 2.37}, "from the edges of amorphous SiO₂, eV": {"over_valence": 2.11, "under_conduction": 5.36}, "at the fixed atoms of charge +1": {"vertical_level_eV": 3.42, "relaxation_energy_eV": 2.58}, "at the fixed atoms of charge 0": {"vertical_level_eV": 0.12, "relaxation_energy_eV": 0.72}, "eV in a cell of twice the area": 0.76}}, {"charges": "0/−1", "eV": {"HSE06": 1.38, "HISS": 1.8, "TASK": 0.84, "r²SCAN": 0.93}, "against GaN": {"in the gap": ["HSE06", "HISS", "TASK", "r²SCAN"]}, "in_HSE06": {"both_charges_can_be_the_lowest": true, "mass_weighted_distortion_angstrom_root_u": 1.9, "from the edges of GaN, eV": {"over_valence": 1.38, "under_conduction": 1.83}, "from the edges of amorphous SiO₂, eV": {"over_valence": 2.65, "under_conduction": 4.82}, "at the fixed atoms of charge 0": {"vertical_level_eV": 1.9, "relaxation_energy_eV": 0.53}, "at the fixed atoms of charge −1": {"vertical_level_eV": 0.86, "relaxation_energy_eV": 0.51}, "eV in a cell of twice the area": 1.38}}, {"charges": "−1/−2", "eV": {"HSE06": 1.9, "HISS": 2.35, "TASK": 1.37, "r²SCAN": 1.43}, "against GaN": {"in the gap": ["HSE06", "HISS", "TASK", "r²SCAN"]}, "in_HSE06": {"both_charges_can_be_the_lowest": true, "mass_weighted_distortion_angstrom_root_u": 1.9, "from the edges of GaN, eV": {"over_valence": 1.9, "under_conduction": 1.31}, "from the edges of amorphous SiO₂, eV": {"over_valence": 3.17, "under_conduction": 4.3}, "at the fixed atoms of charge −1": {"vertical_level_eV": 2.55, "relaxation_energy_eV": 0.65}, "at the fixed atoms of charge −2": {"vertical_level_eV": 1.33, "relaxation_energy_eV": 0.58}, "eV in a cell of twice the area": 1.88}}, {"charges": "−2/−3", "eV": {"HSE06": 2.43, "HISS": 2.88, "TASK": 1.9, "r²SCAN": 1.94}, "against GaN": {"in the gap": ["HSE06", "HISS", "TASK", "r²SCAN"]}, "in_HSE06": {"both_charges_can_be_the_lowest": true, "mass_weighted_distortion_angstrom_root_u": 1.8, "from the edges of GaN, eV": {"over_valence": 2.43, "under_conduction": 0.78}, "from the edges of amorphous SiO₂, eV": {"over_valence": 3.7, "under_conduction": 3.77}, "at the fixed atoms of charge −2": {"vertical_level_eV": 3.14, "relaxation_energy_eV": 0.71}, "at the fixed atoms of charge −3": {"vertical_level_eV": 1.82, "relaxation_energy_eV": 0.61}, "eV in a cell of twice the area": 2.35}}], "U = E(q+1) + E(q−1) − 2E(q), in eV, by q": {"+3": {"HSE06": 1.19, "HISS": 1.15, "TASK": 1.34, "r²SCAN": 1.1}, "+2": {"HSE06": -0.17, "HISS": -0.17, "TASK": -0.25, "r²SCAN": -0.15}, "+1": {"HSE06": 0.04, "HISS": -0.72, "TASK": -0.2, "r²SCAN": -0.16}, "0": {"HSE06": 0.54, "HISS": 1.28, "TASK": 0.71, "r²SCAN": 0.93}, "−1": {"HSE06": 0.53, "HISS": 0.55, "TASK": 0.53, "r²SCAN": 0.5}, "−2": {"HSE06": 0.52, "HISS": 0.53, "TASK": 0.53, "r²SCAN": 0.52}}, "charge_states": [{"charge": "+4", "formation_energy_eV": {"HSE06": 5.36, "HISS": 4.45, "r²SCAN": 7.68}, "in_HSE06": {"net_spin_moment_mu_B": 1, "atoms": [{"atom": "N64", "bonds_angstrom": {"Ga78": 1.876, "Ga37": 1.882, "Ga46": 1.896}, "bond_angles_degrees": [114.1, 116.7, 119.7], "iao_charge": -0.91, "iao_charge_in_the_clean_stack": -0.86}, {"atom": "N35", "bonds_angstrom": {"N76": 1.098}, "iao_charge": 0.01, "iao_charge_in_the_clean_stack": -0.85}, {"atom": "N44", "bonds_angstrom": {"Ga58": 1.957, "Ga42": 1.958, "Ga31": 1.977}, "bond_angles_degrees": [113.8, 116.7, 118.9], "iao_charge": -0.57, "iao_charge_in_the_clean_stack": -0.85}, {"atom": "N76", "bonds_angstrom": {"N35": 1.098}, "iao_charge": 0.13, "iao_charge_in_the_clean_stack": -0.85}, {"atom": "Ga19", "bonds_angstrom": {"N2": 1.931, "N20": 1.95, "O229": 2.004, "N14": 2.021}, "bond_angles_degrees": [75.8, 86.2, 113.3, 115.3, 124.9, 136.7], "iao_charge": 0.98, "iao_charge_in_the_clean_stack": 0.89}, {"atom": "Ga33", "bonds_angstrom": {"N18": 1.866, "N62": 1.884, "N50": 1.886}, "bond_angles_degrees": [115.3, 121.4, 122.2], "iao_charge": 0.89, "iao_charge_in_the_clean_stack": 0.85}, {"atom": "Ga51", "bonds_angstrom": {"N36": 1.867, "N52": 1.869, "N67": 1.894}, "bond_angles_degrees": [116.7, 118.3, 118.6], "iao_charge": 0.89, "iao_charge_in_the_clean_stack": 0.85}, {"atom": "Ga74", "bonds_angstrom": {"N83": 1.865, "N92": 1.868, "N62": 1.869}, "bond_angles_degrees": [118.7, 120.0, 120.4], "iao_charge": 0.9, "iao_charge_in_the_clean_stack": 0.85}], "distances_across_the_defect_angstrom": {"N35–N76": 1.1, "N64–N76": 2.52, "N44–N76": 2.58, "N64–N35": 3.04, "N35–N44": 3.1, "N64–N44": 3.69}, "new_bonds_angstrom": {"Ga19–O229": 2.0, "N35–N76": 1.1}, "broken_bonds_angstrom": {"Ga19–N35": 3.46, "Ga33–N35": 2.67, "N35–Ga51": 2.49, "Ga74–N76": 3.38, "N76–Ga85": 3.31, "N76–Ga94": 3.7}, "largest_move_of_a_host_atom_angstrom": {"within 5 Å": 1.8, "beyond": 0.43}, "hirshfeld_spins": {"N44": 0.77}, "hyperfine_couplings_MHz": [{"atom": "N44", "isotope": "N-14", "isotropic": 33.6, "principal_values": [-6.3, -6.2, 113.2]}, {"atom": "Ga58", "isotope": "Ga-69", "isotropic": -106.6, "principal_values": [-108.4, -107.2, -104.1]}, {"atom": "Ga42", "isotope": "Ga-69", "isotropic": -100.0, "principal_values": [-107.0, -101.8, -91.4]}, {"atom": "N76", "isotope": "N-14", "isotropic": 12.2, "principal_values": [11.2, 12.0, 13.3]}], "localised_orbitals": [{"eV": -1.27, "spin": "up", "filling": 1.0, "share_on_the_near_atoms": 0.45, "largest_shares": {"N64": 0.36}}, {"eV": -1.27, "spin": "down", "filling": 1.0, "share_on_the_near_atoms": 0.37, "largest_shares": {"N64": 0.29}}, {"eV": 0.4, "spin": "down", "filling": 0.0, "share_on_the_near_atoms": 0.85, "largest_shares": {"N44": 0.58, "N35": 0.09}}, {"eV": 1.35, "spin": "up", "filling": 0.0, "share_on_the_near_atoms": 0.73, "largest_shares": {"N76": 0.23, "N35": 0.17, "Ga85": 0.14, "Ga94": 0.08}}, {"eV": 1.46, "spin": "down", "filling": 0.0, "share_on_the_near_atoms": 0.69, "largest_shares": {"N76": 0.16, "Ga85": 0.14, "Ga94": 0.11, "N35": 0.1}}], "included_correction_for_periodic_images_eV": 1.75, "near_atoms_angstrom": {"N76": [0.38, -0.26, 0.15], "N35": [1.21, -0.52, -0.52], "N64": [0.04, 2.24, 0.03], "N44": [-1.82, -0.74, -1.12], "Ga46": [-1.57, 2.53, -0.91], "Ga58": [-3.19, 0.05, 0.03], "Ga37": [1.6, 2.59, -0.97], "Ga78": [0.02, 2.61, 1.87], "Ga42": [-1.59, -2.67, -0.88], "N62": [-0.02, -3.32, 0.03], "Ga31": [-1.59, -0.04, -2.95], "Ga51": [3.49, 0.19, 0.19], "Ga94": [-1.9, 0.16, 3.03], "Ga85": [1.92, 0.18, 3.04], "Ga33": [1.57, -3.12, -0.96], "Ga74": [-0.01, -3.14, 1.89], "N67": [3.19, -0.61, 1.88], "N52": [3.18, 2.03, 0.07], "N20": [1.63, 1.99, -2.82], "Ga19": [1.55, 0.34, -3.85], "N14": [-0.1, -0.8, -4.09], "N50": [3.16, -3.19, 0.04], "N18": [1.57, -3.21, -2.83], "N83": [1.6, -3.2, 2.82], "N92": [-1.61, -3.22, 2.85], "N36": [4.75, -0.58, -0.94], "N2": [3.23, -0.62, -3.89], "O229": [0.44, 1.37, -5.16]}}, "change of HSE06's formation energy in a cell of twice the area, eV": 0.1}, {"charge": "+3", "formation_energy_eV": {"HSE06": 5.14, "HISS": 4.71, "r²SCAN": 6.89}, "in_HSE06": {"net_spin_moment_mu_B": 0, "atoms": [{"atom": "N64", "bonds_angstrom": {"Ga78": 1.861, "Ga37": 1.872, "Ga46": 1.892}, "bond_angles_degrees": [114.6, 116.8, 120.3], "iao_charge": -0.91, "iao_charge_in_the_clean_stack": -0.86}, {"atom": "N35", "bonds_angstrom": {"N76": 1.108, "Ga51": 2.333}, "bond_angles_degrees": [118.1], "iao_charge": -0.06, "iao_charge_in_the_clean_stack": -0.85}, {"atom": "N44", "bonds_angstrom": {"Ga42": 1.882, "Ga58": 1.887, "Ga31": 1.897}, "bond_angles_degrees": [111.0, 113.1, 114.5], "iao_charge": -0.89, "iao_charge_in_the_clean_stack": -0.85}, {"atom": "N76", "bonds_angstrom": {"N35": 1.108}, "iao_charge": 0.14, "iao_charge_in_the_clean_stack": -0.85}, {"atom": "Ga19", "bonds_angstrom": {"N2": 1.935, "N20": 1.948, "N14": 2.001, "O229": 2.018}, "bond_angles_degrees": [76.2, 85.5, 112.7, 116.1, 126.2, 134.7], "iao_charge": 0.98, "iao_charge_in_the_clean_stack": 0.89}, {"atom": "Ga33", "bonds_angstrom": {"N18": 1.868, "N62": 1.878, "N50": 1.893}, "bond_angles_degrees": [115.6, 121.1, 121.3], "iao_charge": 0.89, "iao_charge_in_the_clean_stack": 0.85}, {"atom": "Ga74", "bonds_angstrom": {"N62": 1.859, "N83": 1.873, "N92": 1.873}, "bond_angles_degrees": [117.6, 120.5, 120.7], "iao_charge": 0.9, "iao_charge_in_the_clean_stack": 0.85}, {"atom": "Ga85", "bonds_angstrom": {"N98": 1.856, "N87": 1.868, "N67": 1.884}, "bond_angles_degrees": [117.5, 118.1, 118.7], "iao_charge": 0.9, "iao_charge_in_the_clean_stack": 0.85}], "distances_across_the_defect_angstrom": {"N35–N76": 1.11, "N44–N76": 2.45, "N64–N76": 2.58, "N35–N44": 3.03, "N64–N35": 3.1, "N64–N44": 3.58}, "new_bonds_angstrom": {"Ga19–O229": 2.02, "N35–N76": 1.11}, "broken_bonds_angstrom": {"Ga19–N35": 3.39, "Ga33–N35": 2.61, "Ga74–N76": 3.37, "N76–Ga85": 3.29, "N76–Ga94": 3.75}, "largest_move_of_a_host_atom_angstrom": {"within 5 Å": 1.83, "beyond": 0.4}, "localised_orbitals": [{"eV": -0.77, "spin": "both", "filling": 1.0, "share_on_the_near_atoms": 0.53, "largest_shares": {"N64": 0.42, "H161": 0.07}}, {"eV": -0.71, "spin": "both", "filling": 1.0, "share_on_the_near_atoms": 0.67, "largest_shares": {"N44": 0.48}}, {"eV": 1.77, "spin": "both", "filling": 0.0, "share_on_the_near_atoms": 0.66, "largest_shares": {"Ga85": 0.17, "N76": 0.15, "Ga94": 0.12, "N35": 0.09}}, {"eV": 2.3, "spin": "both", "filling": 0.0, "share_on_the_near_atoms": 0.82, "largest_shares": {"N76": 0.33, "N35": 0.23, "Ga51": 0.07, "Ga33": 0.06}}, {"eV": 2.89, "spin": "both", "filling": 0.0, "share_on_the_near_atoms": 0.47, "largest_shares": {"N76": 0.17, "N35": 0.15, "Ga51": 0.03}}], "included_correction_for_periodic_images_eV": 0.96, "near_atoms_angstrom": {"N76": [0.45, -0.29, 0.12], "N35": [1.31, -0.53, -0.53], "N44": [-1.68, -0.7, -1.03], "N64": [0.05, 2.25, 0.04], "Ga46": [-1.57, 2.5, -0.9], "Ga58": [-3.11, 0.0, -0.02], "Ga42": [-1.6, -2.57, -0.89], "Ga37": [1.6, 2.59, -0.96], "Ga78": [0.02, 2.61, 1.87], "Ga31": [-1.6, -0.08, -2.82], "N62": [-0.03, -3.34, 0.02], "Ga51": [3.43, 0.17, 0.17], "Ga94": [-1.91, 0.15, 3.0], "Ga85": [1.91, 0.18, 3.03], "Ga33": [1.55, -3.09, -0.96], "Ga74": [-0.02, -3.14, 1.87], "N67": [3.19, -0.61, 1.89], "N20": [1.63, 1.98, -2.81], "N87": [1.61, 2.01, 2.88], "Ga19": [1.53, 0.31, -3.81], "N14": [-0.11, -0.81, -4.07], "N50": [3.16, -3.19, 0.04], "N18": [1.56, -3.21, -2.82], "N83": [1.59, -3.2, 2.82], "N92": [-1.61, -3.22, 2.85], "N98": [1.57, -0.62, 4.67], "N2": [3.22, -0.63, -3.87], "O229": [0.44, 1.36, -5.14]}}, "change of HSE06's formation energy in a cell of twice the area, eV": 0.15, "higher_forms_without_the_electronic_search": {"r²SCAN": [{"eV_higher": 0.62, "net_spin_moment_mu_B": 0, "new_bonds_angstrom": {"N35–N76": 1.53, "N44–N76": 1.54, "N64–N76": 1.62}, "broken_bonds_angstrom": {"Ga74–N76": 3.68, "N76–Ga85": 3.68, "N76–Ga94": 3.73}}, {"eV_higher": 0.86, "net_spin_moment_mu_B": 2, "new_bonds_angstrom": {"N35–N44": 1.25}, "broken_bonds_angstrom": {"N35–Ga51": 3.46, "N44–Ga58": 3.5}}, {"eV_higher": 1.32, "net_spin_moment_mu_B": 0, "new_bonds_angstrom": {"N35–N44": 1.24}, "broken_bonds_angstrom": {"N35–Ga51": 3.46, "N44–Ga58": 3.51}}]}}, {"charge": "+2", "formation_energy_eV": {"HSE06": 6.11, "HISS": 6.13, "r²SCAN": 7.2}, "in_HSE06": {"net_spin_moment_mu_B": 1, "atoms": [{"atom": "N64", "bonds_angstrom": {"Ga37": 1.866, "Ga78": 1.873, "Ga46": 1.885}, "bond_angles_degrees": [114.2, 115.2, 118.5], "iao_charge": -0.9, "iao_charge_in_the_clean_stack": -0.86}, {"atom": "N35", "bonds_angstrom": {"N76": 1.115, "Ga51": 2.307}, "bond_angles_degrees": [114.3], "iao_charge": -0.1, "iao_charge_in_the_clean_stack": -0.85}, {"atom": "N44", "bonds_angstrom": {"Ga42": 1.877, "Ga31": 1.883, "Ga58": 1.886}, "bond_angles_degrees": [110.9, 114.6, 115.5], "iao_charge": -0.89, "iao_charge_in_the_clean_stack": -0.85}, {"atom": "N76", "bonds_angstrom": {"N35": 1.115}, "iao_charge": 0.15, "iao_charge_in_the_clean_stack": -0.85}, {"atom": "Ga19", "bonds_angstrom": {"N2": 1.935, "N20": 1.943, "N14": 2.0, "O229": 2.032}, "bond_angles_degrees": [76.0, 85.2, 112.8, 116.0, 126.9, 133.9], "iao_charge": 0.97, "iao_charge_in_the_clean_stack": 0.89}, {"atom": "Ga33", "bonds_angstrom": {"N18": 1.876, "N62": 1.881, "N50": 1.891}, "bond_angles_degrees": [115.2, 120.2, 121.5], "iao_charge": 0.89, "iao_charge_in_the_clean_stack": 0.85}, {"atom": "Ga74", "bonds_angstrom": {"N83": 1.885, "N92": 1.888, "N62": 1.889}, "bond_angles_degrees": [115.9, 116.2, 116.3], "iao_charge": 0.82, "iao_charge_in_the_clean_stack": 0.85}, {"atom": "Ga85", "bonds_angstrom": {"N98": 1.9, "N87": 1.913, "N67": 1.94}, "bond_angles_degrees": [111.0, 112.6, 113.2], "iao_charge": 0.73, "iao_charge_in_the_clean_stack": 0.85}], "distances_across_the_defect_angstrom": {"N35–N76": 1.12, "N44–N76": 2.45, "N64–N76": 2.49, "N35–N44": 3.1, "N64–N35": 3.1, "N64–N44": 3.54}, "new_bonds_angstrom": {"Ga19–O229": 2.03, "N35–N76": 1.12}, "broken_bonds_angstrom": {"Ga19–N35": 3.21, "Ga33–N35": 2.53, "Ga74–N76": 3.3, "N76–Ga85": 3.2, "N76–Ga94": 3.69}, "largest_move_of_a_host_atom_angstrom": {"within 5 Å": 2.02, "beyond": 0.38}, "hirshfeld_spins": {"Ga85": 0.22, "Ga94": 0.18, "Ga74": 0.12, "N98": 0.05}, "hyperfine_couplings_MHz": [{"atom": "Ga85", "isotope": "Ga-69", "isotropic": 384.8, "principal_values": [335.3, 336.0, 483.2]}, {"atom": "Ga94", "isotope": "Ga-69", "isotropic": 205.7, "principal_values": [167.0, 167.4, 282.8]}, {"atom": "Ga74", "isotope": "Ga-69", "isotropic": 37.4, "principal_values": [14.7, 15.3, 82.3]}, {"atom": "N76", "isotope": "N-14", "isotropic": 23.8, "principal_values": [22.0, 23.1, 26.2]}], "localised_orbitals": [{"eV": -0.41, "spin": "down", "filling": 1.0, "share_on_the_near_atoms": 0.71, "largest_shares": {"N44": 0.29, "N64": 0.26, "N35": 0.04}}, {"eV": -0.36, "spin": "up", "filling": 1.0, "share_on_the_near_atoms": 0.73, "largest_shares": {"N64": 0.43, "N44": 0.13}}, {"eV": -0.34, "spin": "down", "filling": 1.0, "share_on_the_near_atoms": 0.76, "largest_shares": {"N64": 0.3, "N44": 0.28, "N76": 0.05}}, {"eV": 0.22, "spin": "up", "filling": 1.0, "share_on_the_near_atoms": 0.57, "largest_shares": {"Ga85": 0.18, "Ga94": 0.16, "Ga74": 0.1, "N76": 0.06}}, {"eV": 1.63, "spin": "down", "filling": 0.0, "share_on_the_near_atoms": 0.62, "largest_shares": {"Ga85": 0.19, "Ga94": 0.16, "Ga74": 0.12, "N76": 0.08}}, {"eV": 2.65, "spin": "up", "filling": 0.0, "share_on_the_near_atoms": 0.82, "largest_shares": {"N76": 0.33, "N35": 0.21, "Ga51": 0.08}}, {"eV": 2.72, "spin": "down", "filling": 0.0, "share_on_the_near_atoms": 0.83, "largest_shares": {"N76": 0.34, "N35": 0.22, "Ga51": 0.08, "Ga33": 0.06}}], "included_correction_for_periodic_images_eV": 0.45, "near_atoms_angstrom": {"N76": [0.5, -0.27, -0.05], "N35": [1.38, -0.53, -0.68], "N44": [-1.7, -0.7, -1.04], "N64": [0.05, 2.18, 0.04], "Ga46": [-1.56, 2.5, -0.89], "Ga58": [-3.11, 0.0, 0.0], "Ga42": [-1.6, -2.57, -0.87], "Ga37": [1.59, 2.59, -0.94], "Ga78": [0.02, 2.59, 1.86], "Ga31": [-1.61, -0.07, -2.81], "N62": [-0.03, -3.29, 0.07], "Ga85": [1.65, 0.06, 2.92], "Ga94": [-1.69, 0.05, 2.91], "Ga51": [3.4, 0.15, 0.18], "Ga74": [-0.01, -2.87, 1.91], "Ga33": [1.55, -3.04, -0.93], "N67": [3.15, -0.62, 1.89], "N20": [1.63, 1.99, -2.8], "N87": [1.6, 1.98, 2.88], "Ga19": [1.52, 0.31, -3.78], "N14": [-0.11, -0.8, -4.07], "N50": [3.16, -3.2, 0.05], "N18": [1.56, -3.21, -2.8], "N83": [1.59, -3.21, 2.83], "N92": [-1.6, -3.23, 2.86], "N98": [1.58, -0.63, 4.69], "N2": [3.21, -0.62, -3.85], "O229": [0.44, 1.37, -5.13]}}, "change of HSE06's formation energy in a cell of twice the area, eV": 0.14, "higher_forms_without_the_electronic_search": {"r²SCAN": [{"eV_higher": 0.04, "net_spin_moment_mu_B": 1, "new_bonds_angstrom": {"N35–N44": 1.24}, "broken_bonds_angstrom": {"N35–Ga51": 3.47, "N44–Ga58": 3.51}}, {"eV_higher": 0.24, "net_spin_moment_mu_B": 1, "new_bonds_angstrom": {"Ga19–O229": 2.06, "N35–N44": 1.17}, "broken_bonds_angstrom": {"Ga19–N35": 3.06, "Ga33–N35": 2.45, "N35–Ga51": 3.44, "N44–Ga58": 3.32}}, {"eV_higher": 0.3, "net_spin_moment_mu_B": 1, "new_bonds_angstrom": {"Ga19–O229": 2.02, "N35–N44": 1.13}, "broken_bonds_angstrom": {"Ga19–N35": 3.27, "Ga31–N44": 2.78, "Ga42–N44": 3.25, "N44–Ga58": 3.85}}, {"eV_higher": 0.34, "net_spin_moment_mu_B": 1, "new_bonds_angstrom": {"N35–N76": 1.45, "N44–N76": 1.46, "N64–N76": 1.42}, "broken_bonds_angstrom": {"N64–Ga78": 2.36, "Ga74–N76": 3.66, "N76–Ga85": 3.67, "N76–Ga94": 3.68}}, {"eV_higher": 0.49, "net_spin_moment_mu_B": 1, "new_bonds_angstrom": {"N35–N76": 1.53, "N44–N76": 1.54, "N64–N76": 1.6}, "broken_bonds_angstrom": {"Ga74–N76": 3.52, "N76–Ga85": 3.52, "N76–Ga94": 3.54}}]}}, {"charge": "+1", "formation_energy_eV": {"HSE06": 6.9, "HISS": 7.37, "r²SCAN": 7.36}, "in_HSE06": {"net_spin_moment_mu_B": 0, "atoms": [{"atom": "N64", "bonds_angstrom": {"Ga37": 1.86, "Ga46": 1.879, "Ga78": 1.882}, "bond_angles_degrees": [113.8, 113.9, 117.2], "iao_charge": -0.89, "iao_charge_in_the_clean_stack": -0.86}, {"atom": "N35", "bonds_angstrom": {"N76": 1.117, "Ga51": 2.319}, "bond_angles_degrees": [111.0], "iao_charge": -0.11, "iao_charge_in_the_clean_stack": -0.85}, {"atom": "N44", "bonds_angstrom": {"Ga31": 1.871, "Ga42": 1.875, "Ga58": 1.885}, "bond_angles_degrees": [110.8, 116.0, 116.3], "iao_charge": -0.89, "iao_charge_in_the_clean_stack": -0.85}, {"atom": "N76", "bonds_angstrom": {"N35": 1.117}, "iao_charge": 0.16, "iao_charge_in_the_clean_stack": -0.85}, {"atom": "Ga19", "bonds_angstrom": {"N2": 1.935, "N20": 1.941, "N14": 1.998, "O229": 2.046}, "bond_angles_degrees": [75.8, 84.9, 113.0, 115.9, 127.3, 133.3], "iao_charge": 0.97, "iao_charge_in_the_clean_stack": 0.89}, {"atom": "Ga33", "bonds_angstrom": {"N62": 1.878, "N18": 1.888, "N50": 1.892}, "bond_angles_degrees": [115.0, 118.9, 122.7], "iao_charge": 0.88, "iao_charge_in_the_clean_stack": 0.85}, {"atom": "Ga74", "bonds_angstrom": {"N83": 1.934, "N92": 1.94, "N62": 1.961}, "bond_angles_degrees": [107.8, 108.0, 109.7], "iao_charge": 0.68, "iao_charge_in_the_clean_stack": 0.85}, {"atom": "Ga85", "bonds_angstrom": {"N98": 1.942, "N87": 1.963, "N67": 1.996}, "bond_angles_degrees": [104.5, 107.3, 108.2], "iao_charge": 0.64, "iao_charge_in_the_clean_stack": 0.85}], "distances_across_the_defect_angstrom": {"N35–N76": 1.12, "N64–N76": 2.45, "N44–N76": 2.45, "N64–N35": 3.1, "N35–N44": 3.15, "N64–N44": 3.52}, "new_bonds_angstrom": {"Ga19–O229": 2.05, "N35–N76": 1.12}, "broken_bonds_angstrom": {"Ga19–N35": 3.06, "Ga33–N35": 2.5, "Ga74–N76": 3.18, "N76–Ga85": 3.17, "N76–Ga94": 3.64}, "largest_move_of_a_host_atom_angstrom": {"within 5 Å": 2.15, "beyond": 0.37}, "localised_orbitals": [{"eV": -0.1, "spin": "both", "filling": 1.0, "share_on_the_near_atoms": 0.72, "largest_shares": {"N44": 0.42, "N64": 0.1}}, {"eV": -0.01, "spin": "both", "filling": 1.0, "share_on_the_near_atoms": 0.69, "largest_shares": {"N64": 0.38, "N44": 0.06}}, {"eV": 0.17, "spin": "both", "filling": 1.0, "share_on_the_near_atoms": 0.59, "largest_shares": {"N44": 0.11, "Ga85": 0.1, "Ga94": 0.1, "N64": 0.09}}, {"eV": 3.1, "spin": "both", "filling": 0.0, "share_on_the_near_atoms": 0.83, "largest_shares": {"N76": 0.34, "N35": 0.21, "Ga51": 0.09}}, {"eV": 3.39, "spin": "both", "filling": 0.0, "share_on_the_near_atoms": 0.76, "largest_shares": {"N76": 0.31, "N35": 0.24, "Ga33": 0.06}}], "included_correction_for_periodic_images_eV": 0.12, "near_atoms_angstrom": {"N76": [0.53, -0.25, -0.18], "N35": [1.41, -0.52, -0.81], "N44": [-1.72, -0.7, -1.05], "N64": [0.06, 2.14, 0.03], "Ga46": [-1.55, 2.51, -0.87], "Ga58": [-3.11, 0.0, 0.02], "Ga42": [-1.59, -2.56, -0.84], "Ga78": [0.02, 2.57, 1.86], "Ga37": [1.58, 2.6, -0.93], "Ga85": [1.46, -0.04, 2.84], "Ga94": [-1.51, -0.05, 2.82], "Ga74": [-0.01, -2.55, 1.96], "Ga31": [-1.62, -0.06, -2.8], "N62": [-0.02, -3.24, 0.12], "Ga51": [3.4, 0.15, 0.19], "Ga33": [1.54, -3.01, -0.9], "N67": [3.12, -0.62, 1.89], "N87": [1.58, 1.92, 2.86], "N20": [1.63, 2.0, -2.8], "Ga19": [1.52, 0.32, -3.76], "N14": [-0.11, -0.8, -4.06], "N50": [3.16, -3.2, 0.05], "N18": [1.56, -3.2, -2.78], "N83": [1.58, -3.22, 2.83], "N92": [-1.59, -3.23, 2.86], "N98": [1.57, -0.64, 4.68], "N2": [3.21, -0.62, -3.84], "O229": [0.44, 1.38, -5.13]}}, "change of HSE06's formation energy in a cell of twice the area, eV": 0.08, "higher_forms_without_the_electronic_search": {"HSE06": [{"eV_higher": 0.18, "net_spin_moment_mu_B": 0}], "r²SCAN": [{"eV_higher": 0.07, "net_spin_moment_mu_B": 0, "new_bonds_angstrom": {"Ga19–O229": 2.06, "N35–N76": 1.14}, "broken_bonds_angstrom": {"Ga19–N35": 3.13, "Ga74–N76": 3.16, "N76–Ga85": 3.14, "N76–Ga94": 3.58}}, {"eV_higher": 0.07, "net_spin_moment_mu_B": 4}, {"eV_higher": 0.19, "net_spin_moment_mu_B": 0, "new_bonds_angstrom": {"N35–N44": 1.24}, "broken_bonds_angstrom": {"N35–Ga51": 3.46, "N44–Ga58": 3.5}}, {"eV_higher": 0.5, "net_spin_moment_mu_B": 0, "new_bonds_angstrom": {"N35–N76": 1.53, "N44–N76": 1.55, "N64–N76": 1.61}, "broken_bonds_angstrom": {"Ga74–N76": 3.4, "N76–Ga85": 3.41, "N76–Ga94": 3.42}}, {"eV_higher": 0.66, "net_spin_moment_mu_B": 2, "new_bonds_angstrom": {"N35–N44": 1.37}, "broken_bonds_angstrom": {"N35–Ga51": 3.29, "N44–Ga58": 3.32}}, {"eV_higher": 1.4, "net_spin_moment_mu_B": 0}]}}, {"charge": "0", "formation_energy_eV": {"HSE06": 7.74, "HISS": 7.89, "r²SCAN": 7.36}, "in_HSE06": {"net_spin_moment_mu_B": 3, "atoms": [{"atom": "N64", "bonds_angstrom": {"Ga46": 1.932, "Ga78": 1.934, "Ga37": 1.937}, "bond_angles_degrees": [114.5, 116.2, 117.8], "iao_charge": -0.6, "iao_charge_in_the_clean_stack": -0.86}, {"atom": "N35", "bonds_angstrom": {"Ga33": 1.948, "Ga51": 1.955, "Ga19": 1.973}, "bond_angles_degrees": [112.4, 116.8, 119.5], "iao_charge": -0.6, "iao_charge_in_the_clean_stack": -0.85}, {"atom": "N44", "bonds_angstrom": {"Ga42": 1.893, "Ga31": 1.897, "Ga58": 1.9}, "bond_angles_degrees": [110.3, 113.1, 115.2], "iao_charge": -0.84, "iao_charge_in_the_clean_stack": -0.85}, {"atom": "N76", "bonds_angstrom": {"Ga94": 1.924, "Ga85": 1.924, "Ga74": 1.937}, "bond_angles_degrees": [115.2, 115.2, 115.8], "iao_charge": -0.6, "iao_charge_in_the_clean_stack": -0.85}], "distances_across_the_defect_angstrom": {"N35–N44": 3.44, "N64–N44": 3.47, "N44–N76": 3.52, "N64–N76": 3.57, "N64–N35": 3.58, "N35–N76": 3.72}, "largest_move_of_a_host_atom_angstrom": {"within 5 Å": 0.28, "beyond": 0.08}, "hirshfeld_spins": {"N35": 0.74, "N64": 0.72, "N76": 0.72, "N44": 0.23}, "hyperfine_couplings_MHz": [{"atom": "N35", "isotope": "N-14", "isotropic": 12.2, "principal_values": [-0.5, -0.4, 37.4]}, {"atom": "N64", "isotope": "N-14", "isotropic": 12.1, "principal_values": [-0.4, -0.4, 37.0]}, {"atom": "N76", "isotope": "N-14", "isotropic": 12.0, "principal_values": [-0.5, -0.4, 37.0]}, {"atom": "N44", "isotope": "N-14", "isotropic": 9.2, "principal_values": [5.1, 5.2, 17.4]}], "localised_orbitals": [{"eV": 0.31, "spin": "down", "filling": 1.0, "share_on_the_near_atoms": 0.77, "largest_shares": {"N44": 0.48}}, {"eV": 1.67, "spin": "down", "filling": 0.0, "share_on_the_near_atoms": 0.82, "largest_shares": {"N76": 0.24, "N44": 0.19, "N64": 0.18, "N35": 0.12}}, {"eV": 2.07, "spin": "down", "filling": 0.0, "share_on_the_near_atoms": 0.83, "largest_shares": {"N76": 0.4, "N35": 0.25, "N64": 0.08}}, {"eV": 2.16, "spin": "down", "filling": 0.0, "share_on_the_near_atoms": 0.83, "largest_shares": {"N64": 0.4, "N35": 0.31}}], "included_correction_for_periodic_images_eV": 0.0, "near_atoms_angstrom": {"N44": [-1.67, -0.67, -0.98], "N64": [0.02, 2.18, 0.05], "N35": [1.76, -0.71, -1.15], "N76": [-0.01, -0.72, 2.12], "Ga42": [-1.56, -2.55, -0.83], "Ga58": [-3.14, -0.01, 0.03], "Ga46": [-1.63, 2.52, -0.91], "Ga51": [3.16, 0.02, 0.01], "Ga37": [1.62, 2.58, -0.95], "Ga33": [1.56, -2.64, -0.93], "Ga31": [-1.6, -0.06, -2.78], "Ga78": [0.01, 2.59, 1.94], "Ga74": [-0.01, -2.64, 1.89], "N62": [0.02, -3.25, 0.07], "Ga85": [1.61, 0.02, 2.83], "Ga94": [-1.64, 0.01, 2.84], "Ga19": [1.54, 0.01, -2.97]}}, "change of HSE06's formation energy in a cell of twice the area, eV": 0.0, "higher_forms_without_the_electronic_search": {"HSE06": [{"eV_higher": 0.04, "net_spin_moment_mu_B": 1}], "r²SCAN": [{"eV_higher": 0.1, "net_spin_moment_mu_B": 1}]}}, {"charge": "−1", "formation_energy_eV": {"HSE06": 9.12, "HISS": 9.69, "r²SCAN": 8.29}, "in_HSE06": {"net_spin_moment_mu_B": 2, "atoms": [{"atom": "N64", "bonds_angstrom": {"Ga46": 1.93, "Ga37": 1.93, "Ga78": 1.934}, "bond_angles_degrees": [115.1, 116.7, 118.0], "iao_charge": -0.58, "iao_charge_in_the_clean_stack": -0.86}, {"atom": "N35", "bonds_angstrom": {"Ga33": 1.95, "Ga51": 1.955, "Ga19": 1.967}, "bond_angles_degrees": [112.4, 117.4, 120.6], "iao_charge": -0.58, "iao_charge_in_the_clean_stack": -0.85}, {"atom": "N44", "bonds_angstrom": {"Ga31": 1.86, "Ga42": 1.874, "Ga58": 1.878}, "bond_angles_degrees": [110.3, 114.8, 116.7], "iao_charge": -0.9, "iao_charge_in_the_clean_stack": -0.85}, {"atom": "N76", "bonds_angstrom": {"Ga85": 1.855, "Ga94": 1.862, "Ga74": 1.873}, "bond_angles_degrees": [111.4, 112.2, 113.1], "iao_charge": -0.91, "iao_charge_in_the_clean_stack": -0.85}], "distances_across_the_defect_angstrom": {"N64–N76": 3.46, "N44–N76": 3.47, "N35–N44": 3.49, "N64–N44": 3.52, "N64–N35": 3.61, "N35–N76": 3.62}, "largest_move_of_a_host_atom_angstrom": {"within 5 Å": 0.28, "beyond": 0.07}, "hirshfeld_spins": {"N35": 0.76, "N64": 0.74}, "hyperfine_couplings_MHz": [{"atom": "N35", "isotope": "N-14", "isotropic": 18.6, "principal_values": [-1.1, -1.0, 57.7]}, {"atom": "N64", "isotope": "N-14", "isotropic": 18.7, "principal_values": [-0.8, -0.6, 57.5]}, {"atom": "N44", "isotope": "N-14", "isotropic": 3.7, "principal_values": [1.9, 2.2, 6.9]}, {"atom": "N76", "isotope": "N-14", "isotropic": 3.5, "principal_values": [2.0, 2.2, 6.2]}], "localised_orbitals": [{"eV": 0.48, "spin": "down", "filling": 1.0, "share_on_the_near_atoms": 0.73, "largest_shares": {"N44": 0.32, "N76": 0.23}}, {"eV": 0.49, "spin": "up", "filling": 1.0, "share_on_the_near_atoms": 0.71, "largest_shares": {"N44": 0.37, "N76": 0.21}}, {"eV": 0.87, "spin": "up", "filling": 1.0, "share_on_the_near_atoms": 0.76, "largest_shares": {"N76": 0.4, "N44": 0.25}}, {"eV": 1.09, "spin": "down", "filling": 1.0, "share_on_the_near_atoms": 0.79, "largest_shares": {"N76": 0.37, "N44": 0.3}}, {"eV": 2.33, "spin": "down", "filling": 0.0, "share_on_the_near_atoms": 0.83, "largest_shares": {"N35": 0.38, "N64": 0.27}}, {"eV": 2.65, "spin": "down", "filling": 0.0, "share_on_the_near_atoms": 0.82, "largest_shares": {"N64": 0.41, "N35": 0.32}}], "included_correction_for_periodic_images_eV": 0.11, "near_atoms_angstrom": {"N44": [-1.71, -0.68, -1.02], "N76": [0.0, -0.67, 2.0], "N64": [0.02, 2.19, 0.05], "N35": [1.78, -0.72, -1.15], "Ga42": [-1.56, -2.54, -0.82], "Ga58": [-3.12, -0.03, 0.03], "Ga46": [-1.63, 2.51, -0.9], "Ga51": [3.15, 0.01, 0.04], "Ga74": [0.0, -2.53, 1.89], "Ga37": [1.62, 2.58, -0.95], "Ga33": [1.54, -2.64, -0.92], "Ga94": [-1.56, -0.03, 2.79], "Ga85": [1.54, -0.02, 2.81], "Ga31": [-1.62, -0.07, -2.78], "Ga78": [0.01, 2.56, 1.95], "N62": [0.01, -3.26, 0.07], "Ga19": [1.53, 0.01, -2.96]}}, "change of HSE06's formation energy in a cell of twice the area, eV": 0.0, "higher_forms_without_the_electronic_search": {"r²SCAN": [{"eV_higher": 0.66, "net_spin_moment_mu_B": 0}, {"eV_higher": 1.97, "net_spin_moment_mu_B": 0, "new_bonds_angstrom": {"N44–Ga46": 2.11, "N48–N64": 1.68}, "broken_bonds_angstrom": {"Ga46–N48": 2.72}}]}}, {"charge": "−2", "formation_energy_eV": {"HSE06": 11.02, "HISS": 12.05, "r²SCAN": 9.71}, "in_HSE06": {"net_spin_moment_mu_B": 1, "atoms": [{"atom": "N64", "bonds_angstrom": {"Ga78": 1.926, "Ga46": 1.926, "Ga37": 1.93}, "bond_angles_degrees": [115.3, 116.7, 118.5], "iao_charge": -0.57, "iao_charge_in_the_clean_stack": -0.86}, {"atom": "N35", "bonds_angstrom": {"Ga51": 1.866, "Ga19": 1.867, "Ga33": 1.869}, "bond_angles_degrees": [110.9, 116.0, 118.8], "iao_charge": -0.92, "iao_charge_in_the_clean_stack": -0.85}, {"atom": "N44", "bonds_angstrom": {"Ga31": 1.851, "Ga58": 1.858, "Ga42": 1.864}, "bond_angles_degrees": [112.0, 114.9, 118.4], "iao_charge": -0.91, "iao_charge_in_the_clean_stack": -0.85}, {"atom": "N76", "bonds_angstrom": {"Ga94": 1.845, "Ga85": 1.846, "Ga74": 1.865}, "bond_angles_degrees": [112.8, 113.2, 115.0], "iao_charge": -0.91, "iao_charge_in_the_clean_stack": -0.85}], "distances_across_the_defect_angstrom": {"N35–N44": 3.48, "N64–N76": 3.5, "N44–N76": 3.53, "N64–N35": 3.55, "N64–N44": 3.56, "N35–N76": 3.62}, "largest_move_of_a_host_atom_angstrom": {"within 5 Å": 0.25, "beyond": 0.12}, "hirshfeld_spins": {"N64": 0.75}, "hyperfine_couplings_MHz": [{"atom": "N64", "isotope": "N-14", "isotropic": 38.3, "principal_values": [-1.0, -0.9, 116.8]}, {"atom": "Ga78", "isotope": "Ga-69", "isotropic": -105.2, "principal_values": [-107.2, -106.0, -102.4]}, {"atom": "Ga37", "isotope": "Ga-69", "isotropic": -98.9, "principal_values": [-100.8, -99.2, -96.6]}, {"atom": "N48", "isotope": "N-14", "isotropic": 6.3, "principal_values": [4.1, 4.2, 10.6]}], "localised_orbitals": [{"eV": 1.38, "spin": "up", "filling": 1.0, "share_on_the_near_atoms": 0.79, "largest_shares": {"N76": 0.41, "N35": 0.14, "N44": 0.13}}, {"eV": 1.45, "spin": "down", "filling": 1.0, "share_on_the_near_atoms": 0.8, "largest_shares": {"N76": 0.41, "N44": 0.15, "N35": 0.13}}, {"eV": 1.52, "spin": "up", "filling": 1.0, "share_on_the_near_atoms": 0.79, "largest_shares": {"N35": 0.34, "N44": 0.31}}, {"eV": 1.58, "spin": "down", "filling": 1.0, "share_on_the_near_atoms": 0.79, "largest_shares": {"N35": 0.36, "N44": 0.29}}, {"eV": 2.99, "spin": "down", "filling": 0.0, "share_on_the_near_atoms": 0.81, "largest_shares": {"N64": 0.68}}], "included_correction_for_periodic_images_eV": 0.43, "near_atoms_angstrom": {"N44": [-1.75, -0.7, -1.02], "N76": [-0.01, -0.68, 2.05], "N35": [1.72, -0.69, -1.12], "N64": [0.02, 2.19, 0.05], "Ga51": [3.08, -0.03, -0.03], "Ga42": [-1.55, -2.54, -0.82], "Ga33": [1.55, -2.54, -0.93], "Ga46": [-1.63, 2.5, -0.9], "Ga58": [-3.13, -0.03, 0.03], "Ga74": [0.0, -2.54, 1.88], "Ga37": [1.63, 2.55, -0.95], "Ga85": [1.54, -0.02, 2.79], "Ga31": [-1.6, -0.09, -2.76], "Ga94": [-1.57, -0.03, 2.8], "Ga78": [0.01, 2.56, 1.94], "N62": [0.02, -3.26, 0.07], "Ga19": [1.56, -0.03, -2.86]}}, "change of HSE06's formation energy in a cell of twice the area, eV": -0.02, "higher_forms_without_the_electronic_search": {"r²SCAN": [{"eV_higher": 0.05, "net_spin_moment_mu_B": 1}]}}, {"charge": "−3", "formation_energy_eV": {"HSE06": 13.45, "HISS": 14.93, "r²SCAN": 11.66}, "in_HSE06": {"net_spin_moment_mu_B": 0, "atoms": [{"atom": "N64", "bonds_angstrom": {"Ga78": 1.844, "Ga37": 1.848, "Ga46": 1.848}, "bond_angles_degrees": [113.8, 114.8, 117.1], "iao_charge": -0.92, "iao_charge_in_the_clean_stack": -0.86}, {"atom": "N35", "bonds_angstrom": {"Ga19": 1.859, "Ga33": 1.859, "Ga51": 1.86}, "bond_angles_degrees": [112.7, 118.0, 118.5], "iao_charge": -0.92, "iao_charge_in_the_clean_stack": -0.85}, {"atom": "N44", "bonds_angstrom": {"Ga31": 1.842, "Ga58": 1.852, "Ga42": 1.855}, "bond_angles_degrees": [113.8, 116.8, 118.1], "iao_charge": -0.92, "iao_charge_in_the_clean_stack": -0.85}, {"atom": "N76", "bonds_angstrom": {"Ga94": 1.836, "Ga85": 1.837, "Ga74": 1.853}, "bond_angles_degrees": [115.1, 115.1, 115.6], "iao_charge": -0.92, "iao_charge_in_the_clean_stack": -0.85}], "distances_across_the_defect_angstrom": {"N64–N76": 3.5, "N64–N35": 3.54, "N35–N44": 3.54, "N64–N44": 3.55, "N44–N76": 3.6, "N35–N76": 3.69}, "largest_move_of_a_host_atom_angstrom": {"within 5 Å": 0.27, "beyond": 0.13}, "localised_orbitals": [{"eV": 1.2, "spin": "both", "filling": 1.0, "share_on_the_near_atoms": 0.73, "largest_shares": {"N44": 0.17, "N76": 0.17, "N35": 0.16, "N64": 0.12}}, {"eV": 1.87, "spin": "both", "filling": 1.0, "share_on_the_near_atoms": 0.8, "largest_shares": {"N76": 0.37, "N44": 0.17, "N35": 0.13}}, {"eV": 1.99, "spin": "both", "filling": 1.0, "share_on_the_near_atoms": 0.79, "largest_shares": {"N44": 0.28, "N35": 0.18, "N64": 0.15, "N76": 0.09}}, {"eV": 2.07, "spin": "both", "filling": 1.0, "share_on_the_near_atoms": 0.78, "largest_shares": {"N64": 0.39, "N35": 0.22}}], "included_correction_for_periodic_images_eV": 0.92, "near_atoms_angstrom": {"N64": [0.03, 2.11, 0.06], "N44": [-1.79, -0.74, -1.04], "N76": [-0.01, -0.73, 2.1], "N35": [1.76, -0.73, -1.15], "Ga46": [-1.55, 2.48, -0.84], "Ga51": [3.07, -0.02, -0.04], "Ga37": [1.55, 2.53, -0.9], "Ga42": [-1.55, -2.57, -0.82], "Ga58": [-3.12, -0.03, 0.03], "Ga33": [1.55, -2.57, -0.93], "Ga78": [0.01, 2.54, 1.85], "Ga85": [1.54, -0.02, 2.77], "Ga31": [-1.59, -0.08, -2.74], "Ga74": [0.0, -2.57, 1.87], "Ga94": [-1.56, -0.03, 2.79], "Ga19": [1.57, -0.03, -2.86], "N62": [0.02, -3.29, 0.07]}}, "change of HSE06's formation energy in a cell of twice the area, eV": -0.11}], "to_add_to_HSE06's_formation_energies_eV": {"with Ga from GaN that is in equilibrium with the element N": -1.12}, "agreement_of_the_functionals": {"formation_energies_of_one_sign": "8 of 8"}, "run_times": ["r²SCAN relaxation in our DFT code, 42 runs (268 to 269 atoms): 61 to 2,094 s each on 16 vCPUs (AMD EPYC, AMD EPYC 9755, Intel Xeon, Intel Xeon 6975P-C).", "search of the defect's forms with the learned potential PET-MAD, 2 runs (268 atoms): 474 to 519 s each on 16 vCPUs (AMD EPYC).", "r²SCAN single point with a search for lower states in our DFT code, 8 runs (268 to 269 atoms): 144 to 909 s each on 16 vCPUs (AMD EPYC, Intel Xeon).", "r²SCAN rough single points on the proposed forms in our DFT code, 4 runs (268 atoms): 40 to 416 s each on 16 vCPUs (AMD EPYC, Intel Xeon).", "relaxations with a learned potential, and not DFT, 14 runs (268 atoms): 6 to 18 s each on one shared H100.", "r²SCAN relaxation in our DFT code, 7 runs (268 to 269 atoms): 12 to 27 s each on one H100.", "r²SCAN single point with a search for lower states in our DFT code, 3 runs (268 atoms): 13 to 16 s each on one H100.", "HSE06 relaxation in our DFT code (269 atoms): 459 s on 16 vCPUs (AMD EPYC).", "HSE06 single point with a search for lower states in our DFT code (269 atoms): 43 s on one H200.", "HSE06 relaxation in our DFT code, 18 runs (268 to 537 atoms): 15 to 170 s each on one H100.", "HSE06 single point with a search for lower states in our DFT code, 22 runs (268 atoms): 42 to 201 s each on one H100.", "HISS single point with a search for lower states in our DFT code, 8 runs (268 atoms): 57 to 125 s each on one H100.", "HISS single point with a search for lower states in our DFT code (269 atoms): 66 s on one H200.", "TASK single point with a search for lower states in our DFT code, 8 runs (268 atoms): 13 to 35 s each on one H100.", "TASK single point with a search for lower states in our DFT code (269 atoms): 142 s on 16 vCPUs (AMD EPYC).", "HSE06 relaxation in our DFT code (538 atoms): 42 s on one H200."]}